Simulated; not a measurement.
{"material": "amorphous Si₅₇B₂₅P₁₈ oxide", "nominal_atomic_percent": {"B": 8.43, "O": 66.27, "P": 6.07, "Si": 19.22}, "how_its_cells_were_made": "The learned potential PET-MAD-S 1.6 cooled 6 melts of about 99 atoms (starting temperature 4400 to 4500 K) at 120 K/ps, with its pressure corrected to DFT's, to 45% of their starting temperature, and then to 300 K in a few ps. VASP, in r²SCAN+rVV10 without spin, then relaxed each glass's atoms and volume at 0 K. Springs kept the hot anions from pairing. So fast a quench leaves more disorder than a real glass has, and the composition may really crystallise or unmix.", "caution": "Some of these results are doubtful; see the notes after them.", "cell": "Number 5 of 6. One cell's values scatter about the glass's.", "atoms_in_the_cell": {"B": 10, "O": 68, "P": 6, "Si": 19}, "structure": {"method": "A learned potential's quench, last relaxed in r²SCAN+rVV10 by our DFT code.", "cubic_cell_side_angstrom": 11.453, "positions_angstrom": {"B": [[10.56, 6.84, 10.57], [1.01, 10.27, 0.87], [2.63, 9.35, 8.38], [3.56, 6.11, 9.74], [2.4, 5.25, 1.4], [3.45, 8.63, 4.11], [10.67, 1.54, 9.99], [4.86, 2.01, 1.25], [6.06, 6.84, 4.67], [7.81, 9.87, 10.82]], "O": [[9.0, 4.03, 0.35], [10.19, 5.88, 2.04], [11.33, 3.63, 1.38], [10.41, 2.99, 6.36], [8.51, 1.91, 1.86], [7.96, 6.56, 8.61], [0.2, 0.97, 5.13], [6.12, 9.95, 2.75], [7.09, 10.94, 10.46], [9.69, 6.78, 6.81], [1.86, 4.79, 2.58], [11.12, 10.19, 0.96], [7.91, 8.77, 9.98], [0.73, 7.64, 2.62], [3.49, 1.51, 0.84], [10.4, 7.95, 11.29], [5.6, 7.83, 8.96], [2.67, 0.73, 9.5], [2.03, 10.74, 5.77], [7.42, 8.8, 7.37], [2.94, 11.39, 2.87], [6.77, 10.11, 5.21], [3.56, 3.11, 9.73], [9.71, 8.42, 2.34], [4.91, 2.7, 5.23], [1.49, 10.05, 8.62], [0.02, 0.46, 9.74], [2.68, 5.61, 8.84], [4.82, 2.34, 2.65], [10.45, 2.48, 9.01], [1.5, 0.1, 0.8], [2.44, 1.83, 5.53], [2.65, 8.33, 7.51], [4.5, 5.4, 10.41], [5.8, 0.97, 0.93], [5.05, 6.27, 4.33], [10.88, 5.61, 11.02], [1.59, 6.18, 6.52], [9.6, 4.73, 8.18], [3.43, 7.46, 10.02], [9.21, 9.0, 5.53], [2.68, 4.32, 0.45], [5.11, 3.23, 0.46], [0.27, 8.39, 6.23], [10.38, 6.96, 9.16], [2.56, 6.58, 1.13], [0.75, 4.15, 7.92], [4.1, 1.75, 7.56], [7.56, 2.04, 10.79], [4.5, 9.35, 4.68], [5.17, 0.27, 4.42], [3.32, 8.49, 2.78], [10.43, 6.93, 4.4], [5.14, 9.04, 11.17], [2.56, 8.01, 4.91], [1.81, 9.16, 0.78], [1.08, 0.97, 7.42], [9.5, 1.83, 4.12], [1.62, 2.01, 2.4], [3.81, 9.64, 9.08], [5.31, 1.11, 9.74], [0.19, 3.41, 4.04], [7.1, 1.9, 3.93], [7.13, 7.46, 5.11], [10.06, 1.63, 11.2], [3.14, 4.06, 6.72], [8.44, 4.01, 3.34], [8.6, 9.87, 0.46]], "P": [[8.36, 2.55, 3.29], [4.55, 8.55, 9.95], [5.63, 10.28, 4.08], [9.42, 6.24, 8.2], [2.49, 0.83, 1.8], [1.51, 0.64, 5.93]], "Si": [[1.32, 0.19, 8.85], [0.94, 3.45, 2.59], [2.12, 7.97, 1.84], [8.76, 2.43, 0.31], [3.69, 2.61, 6.27], [9.94, 9.11, 0.9], [3.94, 1.66, 9.17], [6.4, 0.89, 10.91], [10.74, 3.52, 7.84], [2.08, 4.99, 7.5], [10.66, 7.2, 2.83], [10.81, 2.36, 4.92], [4.01, 3.96, 11.04], [10.33, 4.79, 0.89], [5.47, 1.82, 3.99], [7.19, 8.06, 8.76], [10.32, 7.84, 5.7], [7.62, 8.88, 5.77], [1.78, 7.77, 6.27]]}}, "density": {"method": "The volume that VASP's r²SCAN+rVV10 gave after the learned potential's quench.", "known_error": "It was 4% from the measured density (root mean square) in 45 oxide glasses and dense films.", "g_per_cm3": 2.12}, "thermal_conductivity": {"method": "Calculated by the harmonic theory of Allen and Feldman, in r²SCAN+rVV10 without spin, by our plane-wave PAW DFT code. That relaxed the cell's atoms again at its volume, to 0.003 eV/Å, and found its force constants by perturbation theory, at 500 eV and Γ. They were interpolated to 4×4×4 wavevectors, with the long-ranged forces of the Born charges. A mode's diffusivity sums its couplings to the others by the heat flux, and we gave that sum's delta function a Gaussian's standard deviation of 1.6 meV, which is four spacings of the lower half of the modes. The modes have Bose–Einstein statistics, and the structure is frozen at every temperature. Anharmonicity, the long free paths of sound waves, any electrons' heat and a film's interfaces are left out.", "known_error": "It usually reads low, and it failed its check on films. For about 55 bulk oxide glasses at room temperature, it gave a median 0.8 of the measured value, and 0.65 to 1.1 for eight in ten. About a quarter of those were measured as diffusivities, which we multiplied by our own heat capacities. For 19 oxide and nitride films the median was 0.8 too, but that range was 0.5 to 1.6, and it predicted the changes between one laboratory's films no better than assuming none. In–Zn and In–Ga–Zn oxides read 0.45 to 0.75, and no oxide of Hf or Zr could be checked. Other temperatures are nearly unchecked, and the cold values can be much lower still, as Si₃N₄'s was at 100 K.", "at_300_k_w_per_m_k": 0.746, "along_x_y_and_z_at_300_k_w_per_m_k": [0.771, 0.736, 0.732], "by_temperature_w_per_m_k": {"100 K": 0.38, "150 K": 0.519, "200 K": 0.619, "250 K": 0.691, "300 K": 0.746, "400 K": 0.824, "500 K": 0.875, "600 K": 0.909}}, "dielectric_response": {"method": "Perturbation theory in r²SCAN+rVV10 by our DFT code, on a shifted 2×2×2 mesh, with the ions' part from the harmonic modes at Γ. One soft mode can dominate that part in a cell.", "known_error": "These weren't themselves checked against measurements. In 356 oxide cells both constants were a median 2% above those of a method in VASP, whose static constant erred by about 25% against measured oxides. That one was 1.6 to 1.8 times too high for five of nine films with much La or Zr, and only 0.4 to 0.6 of the four highest measured constants, those of Nb₂O₅, SrTa₂O₆, LaLuO₃ and a bismuth borate.", "electronic_dielectric_constant": 2.13, "static_dielectric_constant": 3.86, "mean_born_charges_e": {"B": 2.21, "O": -1.56, "P": 3.42, "Si": 3.32}}, "notes_on_the_results": {"caution": ["In this cell, as last relaxed in r²SCAN+rVV10 by our DFT code, boron has only two neighbours within 2 Å at 1 of 10 sites. The learned potential's fast quench often leaves such atoms, which a real glass needn't have. In r²SCAN+rVV10, cells with them typically have a harmonic mode at 1,800 to 2,100 cm⁻¹, which cells without them lack."]}, "run_times": ["r²SCAN+rVV10 relaxation, perturbation theory with a field and Allen–Feldman sums in our DFT code (103 atoms): 446 s on 16 vCPUs (AMD EPYC)."]}